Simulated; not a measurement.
{"formula": "Rb2NaCaF6", "space_group": "Fm-3m", "property": "magnetic ground state among collinear orders", "method": {"name": "r²SCAN", "program": "dft", "known_error": "On oxides and halides that come out as metals without a U in our tests, it told rightly whether a magnet has a net moment or is an antiferromagnet in 25 of 44, and gave moments to 32 of 38 that have no magnetic order. Its competing phases and elements may have used any of our builds. Put on one zero, their energies agreed within 0.13 meV per atom in nine of ten, but about one magnetic run in fifty ended in another state."}, "notes": ["The moments are spins alone, and a site's is that within a sphere whose radius is about 0.4 of its atom's shortest bond.", "r²SCAN can give a metal moments that are too large, or that the real one lacks, and can choose the wrong order."], "caution": "Some of these results are doubtful; see the notes after them.", "structure": {"cell": {"a": 8.851}, "sites": [["Rb", "8c", 0.25, 0.25, 0.25], ["Na", "4a", 0, 0, 0], ["Ca", "4b", 0.5, 0.5, 0.5], ["F", "24e", 0.2504, 0, 0]], "relaxed_in": "r²SCAN", "starting_structure": "a calculated one from the Alexandria database"}, "values": {"magnetic_order": "ferromagnetic", "kind_of_order_is_decided_in_this_method": true, "net_moment_μB_per_formula_unit": 1.0, "magnetisation_T": 0.067, "site_moments_μB": {"F": 0.17}, "spin_polarisation_at_fermi_level_percent": -100, "whole_band_gap_of_the_insulating_spin_eV": 8.01, "list_of_orders": [{"order": "parallel spins", "energy_meV_per_magnetic_atom": 0}, {"order": "spins opposed in 1/4 of the F–F pairs at 3.13 Å", "energy_meV_per_magnetic_atom": 5.9}, {"order": "spins opposed in 1/3 of the F–F pairs at 3.13 Å (0.2 μB on only 2/3 of the F)", "energy_meV_per_magnetic_atom": 8.5}, {"order": "no moments", "energy_meV_per_magnetic_atom": 15.2}]}, "ground_state": {"method": "r²SCAN", "program": "dft", "energy_above_hull_meV_per_atom": 85}, "notes_on_the_results": {"notes": ["By their coarse meshes of k-points, the list's energies can be several meV off.", "The polarisation is averaged over about 0.1 eV, and is negative since it favours the minority spin.", "This is the lowest state found from 11 collinear starts. The list's distances and energies, per F, are from rougher runs with fewer k-points, on the structure relaxed from parallel spins. With the two compared states relaxed and with the full k-points, the best other state of short period (spins opposed in 1/3 of the pairs at 3.13 Å) lies 8.0 meV per F higher. An order that turns over less often, as with two layers up and two down, or unevenly, as with one spin in four, lies closer to parallel spins, at +4.7 meV per F with the full k-points, but isn't counted as the best other state.", "It is a half-metal, with its gap in the majority spin. The crystal's carriers and moments are those of holes in its anions' p bands. A functional without exact exchange spreads such holes too far, and so can a hybrid on the same symmetric structure. A real crystal would probably trap them, on single anions or in bonds between two, and not be a magnetic metal."]}}